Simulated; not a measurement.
{"formula": "Pr5Ni6In11", "space_group": "Cmmm", "property": "plasma frequency and Fermi velocity", "method": {"name": "r²SCAN", "program": "Our DFT code and BoltzTraP2 26.3.1", "known_error": "In our tests on 28 metals, its plasma frequencies missed the measured ones by 13% in the median and were mostly too high, most of all in the magnets Fe and FeSn, at 1.7 and 2.6 times the measured."}, "notes": ["BoltzTraP2 interpolated the bands from 1324 irreducible k-points. The sums over the Fermi surface are at 300 K, without spin–orbit coupling. The plasma frequency is Drude's, unscreened. All electrons are taken to have one mean free path λ, which isn't calculated. Correlations that make electrons heavier are left out.", "The remaining notes are on the crystal's structure and ground state.", "Pr is calculated as trivalent, with its 4f electrons held in the core, so their moment and levels are left out. Its PAW file is pslibrary's, regenerated with an added f projector that was set by agreement with VASP."], "values": {"plasma_frequency_eV": 2.07, "rms_fermi_velocity_1e5_m_per_s": 3.15, "resistivity_times_mean_free_path_1e-16_ohm_m2": 39.6, "lowest_plasma_frequency_eV": 1.3, "highest_plasma_frequency_eV": 3.01, "resistivity_times_mean_free_path_along_best_axis_1e-16_ohm_m2": 20.9, "resistivity_times_mean_free_path_along_worst_axis_1e-16_ohm_m2": 80.3}, "structure": {"cell": {"a": 14.638, "b": 14.64, "c": 4.417}, "sites": [["Pr", "2a", 0, 0, 0], ["Pr", "8q", 0.1378, 0.3273, 0.5], ["Ni", "4i", 0, 0.4084, 0], ["Ni", "8q", 0.083, 0.1384, 0.5], ["In", "2c", 0.5, 0, 0.5], ["In", "4g", 0.339, 0, 0], ["In", "4h", 0.1931, 0, 0.5], ["In", "4i", 0, 0.2259, 0], ["In", "8p", 0.1906, 0.1555, 0]], "relaxed_in": "r²SCAN", "starting_structure": "a calculated one from the Materials Project"}, "ground_state": {"method": "r²SCAN", "program": "our DFT code", "energy_above_hull_meV_per_atom": 0, "magnetic_order_without_4f_moments": "none"}, "notes_on_the_results": {"notes": ["The plasma frequency is 3.01 eV along c, 1.44 along a and 1.30 along b, with a root mean square of 2.07. On their own k-mesh, these sums have 0.36 states per eV and atom at the Fermi level.", "The resistivity times λ is 20.9 × 10⁻¹⁶ Ω m² along c, 64.2 along a and 80.3 along b, with a harmonic mean of 39.6."]}, "run_times": {"this_property": ["Our DFT code, r²SCAN single point with band energies, 10 runs (22 atoms, 90 k-points): from 23 s (bands at 42 k-points) to 1.8 min (bands at 662 k-points) on 16 vCPUs, summing to 11 min.", "BoltzTraP2, band interpolation and Boltzmann transport, 5 runs (22 atoms, 11 bands): from 3 s (42 irreducible k-points) to 15 s (1,324 irreducible k-points) on 4 vCPUs (AMD EPYC), summing to 30 s.", "Together these used 2.9 vCPU-hours."]}}